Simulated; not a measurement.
{"property": "capture of carriers at a defect's level", "host": "α-quartz SiO₂", "formula": "SiO2", "space_group": "P3_221", "defect": "an interstitial Ir", "symbol": "Ir_i", "level": "(+3/+2)", "series": ["Capture at the levels of Ir_i in α-quartz SiO₂", "Capture at the (+3/+2) level of Ir_i in α-quartz SiO₂, alone and with a neighbouring defect", "Capture at the (+3/+2) level of interstitials in α-quartz SiO₂", "Capture at the (+3/+2) level of interstitial Ir, in several hosts"], "method": "Every value is calculated by DFT, and not measured, in our plane-wave PAW DFT code. Each is under its method's name: the screened hybrid HSE06; DD-r²SCAN, which is r²SCAN with a share of 1/ε∞ = 0.417 of unscreened exact exchange; the middle-range hybrid HISS; or plain r²SCAN, whose gap is too narrow. The cell has 144 sites, on r²SCAN's lattice, with one mean-value k-point and smooth cutoffs centred on 510 eV (HSE06 and HISS) and 570 eV (DD-r²SCAN and r²SCAN). Each charge's start came from a search of many sites, shapes and spins in r²SCAN and HSE06. HSE06 relaxed those starts. To find two states that a downhill path joins, one charge's structure is then given the other charge and relaxed. Each method relaxed both states at those spins, and followed each along the line through the minima, with closed shells kept unpolarised. Lower electronic states were searched for at both minima's structures, and not at the other points. The points take a looser SCF tolerance than the default, which moved a test's energy by under 0.2 meV. Where the carrier leaves its orbital on the defect, the difference of the two curves is extended as a straight line. Levels have Kumagai and Oba's correction (Phys. Rev. B 89, 195205), and count from that method's own band edges. The ions beyond the cell are added, as a second vibration that a point charge displaces, to the relaxation energies, Huang–Rhys factors, light, barriers and cross-sections. Cross-sections follow Alkauskas, Yan and Van de Walle (Phys. Rev. B 90, 075202), on each method's anharmonic curves. All take HSE06's electron–phonon coupling with the bands within 26 meV of the edge, uncorrected for the cell's charge, and a point charge's Sommerfeld factor at HSE06's harmonic mean mass. That analysis is by our own code. There is no spin–orbit coupling, dispersion term, vibrational entropy or narrowing of the gap by vibrations.", "lab_check": {"result": "This kind missed most of the marks that were set before it was compared with measurements. Only its levels passed. The figures are HSE06's, mostly for Si, Ge and GaN, and no gate oxide or silicon nitride was checked.", "levels": "Passed in HSE06 and DD-r²SCAN, and missed in the other two. 55 of 57 were found, and missed by 0.13 eV on average (10% of the gap), and by up to 0.67. DD-r²SCAN's missed by 0.13, HISS's by 0.18 and r²SCAN's by 0.28. Differences within a host missed by 0.14 eV, which is 90% of their mean size, though those over 0.2 eV had the right sign in 93% of pairs. The only three in oxides (Ga₂O₃ and ZnO) were all about 0.4 eV too shallow (34 to 71% of their depth). HSE06's gaps of GaN and AlN are 8% too narrow, and the other hybrids' 5 to 16% too wide. Oxides' gaps may be further off.", "relaxation_energies": "Missed. 20 were too large by 0.17 eV on average (53% of the measured mean), as an offset and not a factor, and the other hybrids' were larger still. In GaN about 0.07 eV of that comes from how the measured ones are defined. Changes within a host were good to 28%, and those over 0.1 eV had the right sign in 96% of pairs. Ten phonon energies were 37% too low, largely as they leave out the ions beyond the cell.", "light": "Missed. All 16 energies were too low, by 0.45 eV on average (17%; DD-r²SCAN's missed by 12% and HISS's by 11%) and by up to 1.3 in ZnO, though changes over 0.2 eV within a host all had the right sign. Ten widths in GaN were within 11% on average, but their order was unreliable.", "cross_sections": "Missed badly. 30 of 44 got a value. The 16 that release under three times their relaxation energy were off by a median factor of 10, and by up to 10⁵. The other 14 were off by a median factor of about 6,000, and by up to 10¹⁰ or more, nearly all too low, as were all 7 at attractive centres.", "barriers": "Missed. The cross-sections' own had a value for only 11, which missed by 0.02 eV on average, or as much as their size. Of the 16 classical barriers on the curves, 8 were under 0.1 eV, and the rest were 0.12 to 2.3 eV. So a high barrier or a small cross-section here doesn't show that the real capture is slow."}, "known_error": "A random sample, of 69 levels of 25 defects, was repeated in HSE06 in a cell about twice as large, at one k-point. In gaps over 2 eV the levels moved by 0.3% of the gap on average, the relaxation energies by 1.5% of their mean and the barriers by 5% of theirs. In narrower gaps those were 1.3%, 7% and 27%, the last mostly in a few cases. Cross-sections typically moved under twofold, but at worst by over 10⁵ (in Ge). By the later, fuller set of those repeats, about one in nine distances between the minima, and one in seven Huang–Rhys factors, moved by 10% or more. Searching 26 crossings in all coordinates changed their barriers by about 20% of their mean, and lowered 5 by over 0.1 eV. In a small cell, VASP's HSE06 repeated 172 sums of the two relaxation energies to 0.3% of their mean in the wider gaps, and to 0.5% in the narrower. In one more it ended in another electronic state, and was 55% higher. A barrier that rests on an extended curve is rough. Searching 47 defects again, with three times the random moves, found a state that was over 0.1 eV lower at 5 of their 154 stable charges (3%), all in oxides.", "definitions": "Q is the mass-weighted distance along the straight line from the higher charge's minimum (x = 0) to the lower's (x = 1). A charge's relaxation energy is its energy at the other's structure above its own minimum. Its phonon energy is from the cell's curvature along Q about that minimum, and its Huang–Rhys factor counts the phonons in its relaxation. A barrier on the curves is the least classical energy at which the two states meet, with the carrier at its band's edge. Tunnelling or a crossing off the line can make a real activation energy far lower, and a repulsive centre's field adds to it. Marcus's is (released − λ)²/4λ, for the mean relaxation energy λ, where the two are within twofold. A capture is inverted if it releases more than the final charge's relaxation energy. Light's energies are vertical ones, between the level and that band's edge. They're given where they lie in the gap and both charges keep the carrier on the defect, and don't show that it glows. A width is at half height, for a Gaussian. It takes one vibration along the line for all those in the cell, and so is narrower than they would give wherever soft and stiff ones both take part. A cross-section is for direct capture by many phonons alone, into one final structure, and is the coefficient over √(3kT/m), with the density-of-states mass. It leaves out capture through excited or hydrogen-like states, other vibrations, Auger capture and light, so a real one can be far larger. The carrier is taken to be in its band, though many oxides trap holes by themselves. A host's atom between the sites, with an empty site beside it, has sometimes just swung aside by about 1 Å, with its bonds whole. A small v is a vacancy.", "notes_with_values_in_HSE06_unless_they_name_another_method": ["Some of these results are doubtful; see the notes after them."], "band_gap_eV": {"HSE06": 7.82, "DD-r²SCAN": 10.58, "HISS": 8.97, "r²SCAN": 6.61}, "level_above_valence_band_eV": {"HSE06": 0.34, "DD-r²SCAN": 1.65, "HISS": 0.91, "r²SCAN": -0.49}, "distance_between_the_minima_u½Å": {"HSE06": 7.22, "DD-r²SCAN": 7.08, "HISS": 7.13, "r²SCAN": 7.24}, "longest_move_of_an_atom_Å": {"HSE06": 0.36, "DD-r²SCAN": 0.3, "HISS": 0.32, "r²SCAN": 0.38}, "part_of_each_relaxation_energy_from_ions_beyond_the_cell_eV": 0.33, "states": [{"charge": 3, "net_spin_μB": 0, "structure_in_HSE06": "One Ir lies between the sites, with 6 O at 2.02 to 2.21 Å.", "relaxation_energy_eV": {"HSE06": 1.63, "DD-r²SCAN": 1.79, "HISS": 1.77, "r²SCAN": 1.32}, "phonon_energy_meV": {"HSE06": 19, "DD-r²SCAN": 19, "HISS": 20, "r²SCAN": 17}, "Huang_Rhys_factor": {"HSE06": 72.0, "DD-r²SCAN": 78.0, "HISS": 76.0, "r²SCAN": 61.0}}, {"charge": 2, "net_spin_μB": 1, "structure_in_HSE06": "One Ir lies between the sites, with 4 O at 2.04 to 2.15 Å.", "relaxation_energy_eV": {"HSE06": 1.71, "DD-r²SCAN": 1.85, "HISS": 1.81, "r²SCAN": 1.61}, "phonon_energy_meV": {"HSE06": 15, "DD-r²SCAN": 16, "HISS": 15, "r²SCAN": 15}, "Huang_Rhys_factor": {"HSE06": 94.0, "DD-r²SCAN": 100.0, "HISS": 99.0, "r²SCAN": 88.0}}], "electron_capture": {"reaction": "Ir_i(+3) + e⁻ → Ir_i(+2)", "centre": "attractive", "energy_released_eV": {"HSE06": 7.49, "DD-r²SCAN": 8.93, "HISS": 8.06, "r²SCAN": 7.1}, "barrier_rests_on_an_extended_curve_in": "HSE06, DD-r²SCAN, HISS and r²SCAN", "barrier_on_the_curves_eV": {"HSE06": "over 2.5", "DD-r²SCAN": "over 2.5", "HISS": "over 2.5", "r²SCAN": "over 2.5"}, "Marcus's_barrier_eV": {"HSE06": "over 2.5", "DD-r²SCAN": "over 2.5", "HISS": "over 2.5", "r²SCAN": "over 2.5"}, "emitted_light_eV": {"HSE06": 5.78, "DD-r²SCAN": 7.08, "HISS": 6.25, "r²SCAN": 5.49}, "its_width_at_0_K_eV": {"HSE06": 0.58, "DD-r²SCAN": 0.6, "HISS": 0.6, "r²SCAN": 0.57}, "doubts_on_the_cross_section": "In HSE06 the capture releases over three times its relaxation energy, where one vibration gives far too little, and other routes usually take over. The coupling along the line is very weak, as it is where symmetry forbids it, so other vibrations, or a band just past the edge, may carry the capture. The coupling is that of one of several orbitals of nearly the same energy, so the carrier's own may differ. An attractive centre often captures much faster through its hydrogen-like states.", "direct_multiphonon_cross_section_at_300_K_cm²": {"HSE06": "under 1e-24", "DD-r²SCAN": "under 1e-24", "HISS": "under 1e-24", "r²SCAN": "under 1e-24"}, "in_HSE06": {"coupling_eV_per_u½Å": 0.0001, "coupling_taken_at": "Ir_i(+2)", "Sommerfeld_factor_at_300_K": 76.0}}, "hole_capture": {"reaction": "Ir_i(+2) + h⁺ → Ir_i(+3)", "centre": "repulsive", "energy_released_eV": {"HSE06": 0.34, "DD-r²SCAN": 1.65, "HISS": 0.91, "r²SCAN": -0.49}, "barrier_on_the_curves_eV": {"DD-r²SCAN": 0.0}, "Marcus's_barrier_eV": {"HSE06": 0.27, "DD-r²SCAN": 0.0, "HISS": 0.11, "r²SCAN": 0.65}, "absorbed_light_that_frees_the_carrier_eV": {"HSE06": 2.04, "DD-r²SCAN": 3.5, "HISS": 2.72, "r²SCAN": 1.11}, "doubts_on_the_cross_section": "A point charge overstates the repulsion of so heavy or weakly screened a carrier.", "direct_multiphonon_cross_section_at_300_K_cm²": {"HSE06": "under 1e-24", "HISS": "under 1e-24", "r²SCAN": "under 1e-24"}, "in_HSE06": {"coupling_eV_per_u½Å": 0.0079, "coupling_taken_at": "Ir_i(+2)", "Sommerfeld_factor_at_300_K": 9.7e-17}}, "agreement_between_methods": {"the_level_lies": {"in the gap's lower half": "HSE06, DD-r²SCAN and HISS", "outside the gap": "r²SCAN"}, "the_lower_barrier_on_the_curves_is": {"the hole's": "HSE06, DD-r²SCAN, HISS and r²SCAN"}, "the_electron's_capture_is": {"inverted": "HSE06, DD-r²SCAN, HISS and r²SCAN"}, "the_hole's_capture_is": {"not inverted": "HSE06, DD-r²SCAN, HISS and r²SCAN"}, "range_of_λ_among_the_hybrids_as_percent_of_its_mean": 9}, "atoms_in_HSE06": {"orbital_that_takes_the_carrier": "By Löwdin's projections at x = 0.5 and one k-point, which can make like atoms differ, it has 70% on Ir1 (mostly d), 8% on O4 (mostly p) and 8% on O3 (mostly p), and 0% on the half of the atoms that is furthest from the defect.", "bonds_and_near_distances_that_change_most_Å_from_+3_to_+2": ["O6–Ir1 2.208 → 2.702", "O5–Ir1 2.207 → 2.700", "Si4–O6 1.723 → 1.647", "Si3–O5 1.723 → 1.647", "Si2–O6 1.685 → 1.615", "Si1–O5 1.685 → 1.615"], "columns": "atom | place at x = 0, in Å from the defect's middle | move to x = 1, in Å | moments at x = 0 and 1, in μB | Bader charges likewise", "nearest_atoms": ["Ir1 | 0.00 0.00 0.00 | -0.18 0.31 0.00 | 0.00 0.84 | 1.52 1.10", "O1 | -1.81 -0.84 0.29 | -0.06 0.07 0.06 | 0.00 0.00 | -1.51 -1.55", "O2 | 1.64 1.15 -0.29 | -0.03 0.08 -0.06 | 0.00 0.00 | -1.51 -1.55", "O3 | -1.27 0.71 -1.54 | -0.17 -0.13 -0.17 | 0.00 0.04 | -1.50 -1.54", "O4 | 0.02 1.46 1.54 | 0.20 0.08 0.17 | 0.00 0.04 | -1.50 -1.54", "O5 | 0.22 -1.61 1.50 | -0.06 -0.21 0.13 | 0.00 0.02 | -1.54 -1.66", "O6 | 1.28 -1.00 -1.50 | 0.22 -0.05 -0.13 | 0.00 0.02 | -1.54 -1.66", "Si1 | -1.27 -2.24 1.05 | 0.00 0.01 -0.06 | 0.00 0.00 | 3.33 3.34", "Si2 | 2.58 -0.02 -1.05 | -0.01 0.00 0.06 | 0.00 0.00 | 3.33 3.34", "Si3 | 1.32 -2.21 2.67 | -0.05 -0.12 0.05 | 0.00 0.00 | 3.34 3.35", "Si4 | 1.26 -2.25 -2.67 | 0.12 -0.01 -0.05 | 0.00 0.00 | 3.34 3.35"]}, "curves_in_HSE06": {"columns": "x | Q in u½Å | the cell's energy in eV above its own minimum, of Ir_i(+3) | of Ir_i(+2). Brackets mark a point that the curve leaves out, as one charge's electrons are changing their state there or before it, and a dash one that wasn't obtained.", "points": ["-0.82 | -5.92 | 2.647 | –", "-0.65 | -4.67 | 1.446 | (4.775)", "-0.46 | -3.34 | 0.641 | 3.453", "-0.29 | -2.10 | 0.223 | 2.496", "0.00 | 0.00 | 0.000 | 1.375", "0.25 | 1.81 | 0.112 | 0.750", "0.50 | 3.61 | 0.391 | 0.335", "0.75 | 5.42 | 0.788 | 0.086", "1.00 | 7.22 | 1.294 | 0.000", "1.32 | 9.54 | 2.102 | 0.155", "1.63 | 11.76 | (2.922) | 0.615", "1.94 | 13.98 | – | 1.262", "2.41 | 17.44 | – | 2.954"]}, "host_crystal": {"primitive_cell_Å": ["4.9192 0.0000 0.0000", "-2.4596 4.2602 0.0000", "0.0000 0.0000 5.4160"], "supercell_matrix": [[-2, 1, 0], [-2, -3, 0], [2, 1, 2]], "nearest_image_Å": 13, "means_over_directions_in_r²SCAN": {"optical_permittivity": 2.4, "static_permittivity": 4.5, "mean_longitudinal_optical_phonon_meV": 124}, "masses_of_one_band_and_valley_in_HSE06": {"electron": {"density_of_states": 0.49, "harmonic_mean": 0.49}, "hole": {"density_of_states": 4.2, "harmonic_mean": 3.0}}}, "notes_on_the_results": {"notes_with_values_in_HSE06_unless_they_name_another_method": ["At the other charge's structure Ir_i(+3) has a lower electronic state than the one whose values are given: by 0.25 eV in HSE06 (net spin 2 μB), 0.37 eV in DD-r²SCAN (net spin 2 μB), 0.26 eV in HISS (net spin 2 μB) and 0.25 eV in r²SCAN (net spin 2 μB).", "This Ir_i(+2) lies 0.04 eV above the lowest that was found at that charge. The level between the two charges' lowest states is at 0.30 eV from the valence band's edge.", "In HSE06, DD-r²SCAN, HISS and r²SCAN the charge correction of Ir_i(+3) is large or fits poorly, so the level is less sure.", "In r²SCAN the level lies outside the gap, so one of the two charges would give up its carrier to a band.", "A level that involves a strongly relaxed state can depend on the cell. "]}, "run_times": ["HSE06 relaxation and search for lower electronic states in our DFT code (145 atoms): 26 s on one H100.", "HSE06 relaxation and search for lower electronic states in our DFT code, 2 runs (145 atoms): 22 to 23 s each on one H200.", "HSE06 in our DFT code: both charges' relaxations, the points of both curves, and the searches for lower electronic states (145 atoms): 184 s on one H200.", "HSE06 relaxation of the perfect supercell, and band edges in the primitive cell, in our DFT code (144 atoms): 15 s on one H200.", "HSE06 electron–phonon couplings with the band edges in our DFT code (145 atoms): 109 s on one H200.", "DD-r²SCAN in our DFT code: both charges' relaxations, the points of both curves, and the searches for lower electronic states (145 atoms): 319 s on one H200.", "DD-r²SCAN relaxation of the perfect supercell, and band edges in the primitive cell, in our DFT code (144 atoms): 16 s on one H200.", "HISS in our DFT code: both charges' relaxations, the points of both curves, and the searches for lower electronic states (145 atoms): 258 s on one H200.", "HISS relaxation of the perfect supercell, and band edges in the primitive cell, in our DFT code (144 atoms): 24 s on one H200.", "r²SCAN in our DFT code: both charges' relaxations, the points of both curves, and the searches for lower electronic states (145 atoms): 608 s on 32 vCPUs (AMD EPYC).", "r²SCAN relaxation of the perfect supercell, and band edges in the primitive cell, in our DFT code (144 atoms): 10 s on 32 vCPUs (AMD EPYC)."]}